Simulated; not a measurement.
{"formula": "YMnW2O8", "space_group": "P-1", "property": "orbital make-up of the electronic states", "method": {"name": "r²SCAN+U (U = 1.7 eV on Mn and 3 eV on W), with Löwdin's projections of the states", "program": "our DFT code", "known_error": "In our tests on eleven compounds of Cr to Ni, VASP's U, which acts on other orbitals than our DFT code's, gave the d states 1 to 9 points more of the valence edge, in one made the lowest empty state another band's, and moved the d states' centre up by up to 0.4 eV and the anion's p down by up to 0.6 in the five where those were compared, while another choice of orbitals often changes a share by 10 to 60% of itself."}, "notes": ["Our DFT code projects the states on free atoms' orbitals, made orthogonal by Löwdin's method, and our own script averages over energy, so counts and shares are approximate.", "A shell's centre is the mean energy of the middle 80% of its filled states, over all its element's atoms, and its marks are the means around their 10% and 90% points. Its count includes its share of the bonds, so a formally empty shell has one too.", "What a shell has below the lowest energy that is counted, as in the 2s bands of N, O and F, is left out, so its count can be short.", "Energies are from the valence-band top, and states are counted down to −12 eV. A shell may have gaps between its marks, so its centre is a mean and needn't be a level. Weight in a distant band can pull a mark far out, and the centre too.", "The U lowers the filled states of the shell that it acts on and raises the empty ones, so these figures depend on its size.", "The shares of the highest filled and the lowest empty state are means over any states that are degenerate with them. Those within 0.3 eV can differ, since a flatter band nearby can outweigh that state.", "The rest of the states lies in shells that aren't named, such as most elements' outer s, or in no orbital, as between the atoms. Most metals' empty p shells aren't projected on, so their neighbours' counts and shares take in part of that weight.", "The d shell of Y is wide enough to take in part of the neighbours' states, so its weight in the filled states can be too high.", "These states are calculated without spin–orbit coupling, which would split W 5d.", "The remaining notes are on the crystal's structure and ground state.", "The gap in r²SCAN+U may be too narrow, but a U on Mo or W can also open a gap in a crystal that is really a metal.", "The magnetic orders were compared without spin–orbit coupling, which is strong on W, and can change which is lowest.", "r²SCAN+U can choose the wrong magnetic order, or give one to a crystal that really has none."], "caution": "The crystal's structure or ground state is in some doubt; see the notes after the results.", "structure": {"cell": {"a": 5.066, "b": 5.728, "c": 10.085, "alpha": 91.88, "beta": 94.62, "gamma": 91.03}, "sites": [["Y", "2i", 0.2226, 0.2945, 0.2383], ["Mn", "2i", 0.2521, 0.2848, 0.7647], ["W", "2i", 0.2493, 0.8168, 0.0091], ["W", "2i", 0.2512, 0.8185, 0.4961], ["O", "2i", 0.0258, 0.0561, 0.8808], ["O", "2i", 0.0429, 0.1036, 0.4028], ["O", "2i", 0.0876, 0.6241, 0.3716], ["O", "2i", 0.1329, 0.5865, 0.8788], ["O", "2i", 0.3789, 0.6238, 0.1425], ["O", "2i", 0.4025, 0.6289, 0.6142], ["O", "2i", 0.4599, 0.1066, 0.1006], ["O", "2i", 0.4621, 0.0986, 0.6067]], "relaxed_in": "r²SCAN+U (U = 1.7 eV on Mn and 3 eV on W)", "starting_structure": "a calculated one from the Materials Project"}, "values": {"filled_shells": {"Y 4d": {"electrons_per_atom": 1.1, "centre_eV": -5.59, "lower_mark_eV": -7.6, "upper_mark_eV": -3.2}, "Mn 3d": {"electrons_per_atom": 5.1, "centre_eV": -3.67, "lower_mark_eV": -6.2, "upper_mark_eV": -1.9}, "W 5d": {"electrons_per_atom": 3.1, "centre_eV": -6.32, "lower_mark_eV": -8.0, "upper_mark_eV": -2.2}, "O 2p": {"electrons_per_atom": 4.9, "centre_eV": -5.08, "lower_mark_eV": -7.4, "upper_mark_eV": -3.2}}, "shares_within_0.3_eV_of_the_valence_band_top_percent": {"W 5d": 51, "O 2p": 38, "Y 4d": 4, "Mn 3d": 2, "the rest": 5}, "shares_within_0.3_eV_of_the_conduction_band_bottom_percent": {"W 5d": 69, "O 2p": 21, "Y 4d": 3, "Mn 3d": 1, "the rest": 5}, "shares_of_the_highest_filled_state_percent": {"W 5d": 50, "O 2p": 39, "Y 4d": 5, "Mn 3d": 3, "the rest": 3}, "shares_of_the_lowest_empty_state_percent": {"W 5d": 71, "O 2p": 18, "Y 4d": 4, "Mn 3d": 1, "the rest": 6}}, "ground_state": {"method": "r²SCAN+U", "program": "our DFT code", "energy_above_hull_meV_per_atom": 31, "magnetic_order": "antiferromagnetic"}, "notes_on_the_results": {"notes": ["The remaining notes are on the crystal's structure and ground state.", "In rougher runs, whose k-points may differ, another magnetic order has nearly the lowest one's energy, and a gap in r²SCAN+U that is about 0.3 eV narrower.", "The electrons with a U may settle in several states, and this is the lowest that a search found in this cell.", "A U works against bonds between atoms of Mo or W, and favours moments in their place: in our tests with r²SCAN, it removed the pairs of MoO₂'s measured structure, and took the real La₂Mo₂O₇ from 9 to 67 meV per atom above the hull. Here such atoms have moments and lie near enough to bond, so those moments, the structure and any gap may be false, and the crystal may seem more stable than it is."]}, "run_times": {"this_property": ["Our DFT code, r²SCAN+U single point with density of states (48 atoms, 60 k-points, 360-point k-mesh for the density of states, spin-polarised): 10 min on 16 vCPUs (AMD EPYC)."]}}